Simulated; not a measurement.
{"formula": "LaIr2P2", "space_group": "I4/mmm", "property": "relaxed structure and formation energy", "method": {"name": "r²SCAN", "program": "dft", "known_error": "On compounds other than oxides and halides in our tests, it missed measured formation enthalpies by 0.06 eV per atom and volumes by 1.6% on average. Its competing phases and elements may have used any of our builds. Put on one zero, their energies agreed within 0.13 meV per atom in nine of ten, but about one magnetic run in fifty ended in another state."}, "notes": ["A learned potential took the relaxation's first steps, and DFT finished it. No distortion of lower symmetry was looked for, except any that an order of spins or orbitals brings, so the crystal may be unstable against one.", "The values with spin–orbit coupling rest on a further run, with no atom moved. All the others leave it out.", "The hull is built from a list of measured and predicted phases of these elements, in the same method. Most of those were relaxed by a learned potential and then loosely by DFT, which in a few left the potential's cell as it was.", "In our tests the cohesive energies of 22 transition metals missed by 0.4 eV per atom on average, and a compound carries its elements' errors in proportion.", "The states at the Fermi level are averaged over about 0.1 eV.", "The formation energy is relative to double hcp La, fcc Ir and black P (measured enthalpies usually start from red P or else from white P, which lies higher)."], "structure": {"cell": {"a": 4.375, "c": 9.238}, "sites": [["La", "2a", 0, 0, 0], ["Ir", "4e", 0, 0, 0.3517], ["P", "4d", 0, 0.5, 0.25]], "relaxed_in": "r²SCAN", "before_relaxation": {"source": "a calculated one from the Alexandria database", "space_group": "I4/mmm", "cell": {"a": 4.388, "c": 9.275}, "sites": [["La", "2a", 0, 0, 0], ["Ir", "4e", 0, 0, 0.3525], ["P", "4d", 0, 0.5, 0.25]]}}, "values": {"formation_energy_eV_per_atom": -1.082, "energy_above_hull_meV_per_atom": 71, "cohesive_energy_eV_per_atom": 6.07, "band_gap_eV": 0.0, "states_at_fermi_level_per_eV_per_atom": 0.35, "unenhanced_sommerfeld_coefficient_mJ_per_K2_per_mol_of_atoms": 0.83, "density_g_per_cm3": 10.99, "volume_Å3_per_atom": 17.69, "magnetic_order": "none", "formation_energy_with_spin_orbit_eV_per_atom": -1.072, "band_gap_with_spin_orbit_eV": 0.0, "states_at_fermi_level_with_spin_orbit_per_eV_per_atom": 0.37, "dimensions_of_bonding": 3, "is_polar": false, "nearest_neighbours_Å": {"Ir–P": 2.38, "La–P": 3.18}, "neighbours": {"La": "8 P at 3.18 Å and 10 Ir (2 at 3.25 and 8 at 3.38 Å)", "Ir": "4 P at 2.38 Å, 1 Ir at 2.74 Å and 5 La (1 at 3.25 and 4 at 3.38 Å)", "P": "4 Ir at 2.38 Å and 4 La at 3.18 Å"}, "lowest_mixture_of_other_formulas": [{"formula": "La4Ir8P7", "space_group": "P2_1/m", "share_of_atoms": 0.877, "formation_energy_eV_per_atom": -1.154, "structure_is_by_analogy": true}, {"formula": "IrP2", "space_group": "P2_1/c", "share_of_atoms": 0.092, "formation_energy_eV_per_atom": -0.829, "structure_is_from": "the Materials Project"}, {"formula": "LaP", "space_group": "Fm-3m", "share_of_atoms": 0.031, "formation_energy_eV_per_atom": -1.823, "structure_is_from": "the Materials Project"}], "energy_above_that_mixture_meV_per_atom": 63}, "notes_on_the_results": {"notes": ["Through its 8 P, La shares faces with 2 Ir, edges with 12 La and 8 Ir, and corners with 8 Ir. Through its 4 P, Ir shares a face with 1 La, edges with 4 La and 4 Ir, and corners with 4 La and 4 Ir (Ir–P–Ir 134°).", "The crystal lies 71 meV per atom above another structure of this formula, one from our own calculations in space group C2. That structure has a formation energy of −1.153 eV per atom and 18.7 Å³ per atom, and is listed with 15 atoms in its primitive cell. On its own mesh of k-points, that structure's gap is zero in r²SCAN.", "No lower state came from starting with parallel spins."]}, "run_times": {"relaxation_and_ground_state": ["The learned potential PET-MAD, first guess at the structure, which DFT may not use (5 atoms): 13 s on 4 vCPUs (AMD EPYC).", "r²SCAN single point, 5 runs (5 atoms): from 4 s (400 k-points, light settings) to 7 s (972 k-points) on 4 vCPUs, summing to 29 s.", "r²SCAN relaxation, 2 runs (5 atoms, 6 steps): 10 s (400 k-points) and 13 s (972 k-points) on 4 vCPUs.", "r²SCAN single point with band energies (5 atoms, 600 k-points, bands at 210 k-points): 9 s on 4 vCPUs (AMD EPYC).", "r²SCAN single point with density of states (5 atoms, 245 k-points, 1,960-point k-mesh for the density of states): 10 s on 4 vCPUs (AMD EPYC).", "r²SCAN+SOC single point with density of states (5 atoms, 245 k-points, 1,960-point k-mesh for the density of states): 10 s on 16 vCPUs (AMD EPYC).", "Together these used 8.3 vCPU-minutes."]}}